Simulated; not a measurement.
{"formula": "LaMgSnBi", "space_group": "Pmmm", "property": "Bader charges", "method": {"name": "r²SCAN+rVV10, with Bader's analysis of the density", "program": "our DFT code", "known_error": "In our tests on over 100 crystals, our DFT code's and VASP's mean charges of an element differed by 0.01 e in the median, and by about 0.3 e at most, in perchlorates, where our DFT code's match a calculation with all the electrons."}, "notes": ["A Bader charge is not an oxidation state: in a salt it's usually smaller, and in an alloy it also counts how the atoms share the space.", "Our own script averages the atoms' charges, and gives any maximum of the density on a bond between two like atoms of a non-metal or metalloid to those atoms.", "Electrons between the atoms, as in an electride, count as an atom's unless the density has a maximum there.", "The values leave out spin–orbit coupling."], "structure": {"cell": {"a": 4.483, "b": 5.004, "c": 4.977}, "sites": [["La", "1a", 0, 0, 0], ["Mg", "1g", 0, 0.5, 0.5], ["Sn", "1d", 0.5, 0, 0.5], ["Bi", "1f", 0.5, 0.5, 0]], "relaxed_in": "r²SCAN+rVV10", "starting_structure": "a calculated one from the Alexandria database"}, "values": {"mean_charges_e": {"La": 1.26, "Mg": 1.21, "Sn": -1.2, "Bi": -1.27}, "mean_basin_volumes_Å3": {"La": 24.1, "Mg": 11.0, "Sn": 37.2, "Bi": 39.3}}, "ground_state": {"method": "r²SCAN+rVV10", "program": "our DFT code", "energy_above_hull_meV_per_atom": 142, "magnetic_order": "none"}, "run_times": {"this_property": ["Our DFT code, r²SCAN+rVV10 single point with Bader charges (4 atoms, 1,936 k-points): 14 s on 16 vCPUs (AMD EPYC)."]}}